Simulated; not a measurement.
{"formula": "MgSbF5", "space_group": "P2_1/c", "property": "phonon spectrum", "method": {"name": "harmonic phonons by finite displacements in r²SCAN", "program": "The DFT code for the forces and phonopy 4.13 for the interpolation, with our own scripts for the force constants and sums", "known_error": "In our tests of r²SCAN on insulators without moments, the highest optical frequency at Γ, without any longitudinal shift, was typically 1.3% from the measured one (91 crystals) and the entropy at 298 K 1.2% (62), with nine in ten within about 6 and 4%, but one soft polar mode was 30% too low."}, "notes": ["The force constants are from frozen waves at 8 distinct wavevectors, on a superlattice that is at least 11 Å across.", "The LO–TO splitting is from Born charges and ε∞ found by perturbation theory with r²SCAN.", "The optical frequencies at Γ are without the shift of the longitudinal modes.", "The sums over the modes are given whether or not the crystal survives to each temperature, and leave out anharmonicity and thermal expansion.", "An instability between the calculated wavevectors could be missed, as could a weak one to a uniform strain.", "The Debye temperature is that of a Debye spectrum with the same mean frequency, and can lie far from the usual one, which rests on the sound waves.", "The dispersion's lines are in the reciprocal axes of the conventional cell, and run from Γ up to the wave that doubles the primitive cell. A point with * is interpolated, which is least sure for the lowest branches, and can make a real mode imaginary. At ζ = 0 the longitudinal modes have their shift for that direction.", "Wavevectors q are in the reciprocal axes of the conventional cell.", "The values leave out spin–orbit coupling.", "The remaining notes are on the crystal's structure and ground state.", "The gap of a halide in r²SCAN is typically 25 to 35% too narrow, by our tests."], "caution": "The crystal's structure or ground state is in some doubt; see the notes after the results.", "values": {"has_imaginary_modes": false, "highest_frequency_cm-1": 607, "optical_frequencies_at_gamma_cm-1": [48, 59, 66, 67, 74, 81, 84, 88, 90, 94, 102, 117, 117, 126, 128, 140, 145, 152, 154, 155, 159, 166, 167, 182, 182, 187, 188, 195, 196, 205, 207, 218, 219, 223, 228, 233, 234, 238, 244, 246, 251, 253, 257, 258, 267, 267, 271, 280, 292, 293, 307, 310, 320, 322, 327, 340, 342, 349, 358, 358, 375, 379, 384, 410, 413, 428, 428, 429, 444, 445, 446, 457, 459, 472, 484, 489, 497, 536, 545, 580, 590], "highest_longitudinal_frequency_at_gamma_cm-1": 607, "frequencies_at_zone_boundary_cm-1": {"q = (0, 1/2, 0)": [42, 42, 53, 53, 63, 63, 66, 66, 73, 73, 90, 90, 97, 97, 114, 114, 131, 131, 141, 141, 150, 150, 160, 160, 163, 163, 176, 176, 192, 192, 201, 201, 211, 211, 219, 219, 230, 230, 233, 233, 243, 243, 248, 248, 263, 263, 264, 264, 277, 277, 293, 293, 299, 299, 311, 311, 328, 328, 335, 335, 365, 365, 376, 376, 380, 380, 417, 417, 426, 426, 444, 444, 454, 454, 463, 463, 477, 477, 497, 497, 561, 561, 602, 602], "q = (0, 0, 1/2)": [48, 48, 53, 53, 58, 58, 69, 69, 87, 87, 98, 98, 102, 102, 109, 109, 129, 129, 135, 135, 139, 139, 152, 152, 157, 157, 184, 184, 190, 190, 191, 191, 210, 210, 222, 222, 228, 228, 241, 241, 245, 245, 252, 252, 260, 260, 265, 265, 287, 287, 289, 289, 309, 309, 320, 320, 322, 322, 335, 335, 341, 341, 369, 369, 388, 388, 418, 418, 428, 428, 436, 436, 454, 454, 467, 467, 475, 475, 529, 529, 543, 543, 578, 578], "q = (0, 1/2, 1/2)": [54, 54, 56, 56, 66, 66, 68, 68, 84, 84, 92, 92, 108, 108, 110, 110, 135, 135, 139, 139, 143, 143, 144, 144, 156, 156, 166, 166, 192, 192, 207, 207, 211, 211, 224, 224, 225, 225, 238, 238, 242, 242, 257, 257, 258, 258, 268, 268, 283, 283, 294, 294, 308, 308, 316, 316, 325, 325, 331, 331, 359, 359, 362, 362, 386, 386, 408, 408, 433, 433, 435, 435, 459, 459, 464, 464, 472, 472, 516, 516, 563, 563, 574, 574], "q = (1/2, 1/2, 1/2)": [57, 57, 65, 65, 77, 77, 87, 87, 96, 96, 106, 106, 113, 113, 126, 126, 134, 134, 141, 141, 145, 145, 164, 164, 164, 164, 168, 168, 183, 183, 190, 190, 197, 197, 210, 210, 220, 220, 222, 222, 231, 231, 256, 256, 257, 257, 271, 271, 276, 276, 288, 288, 310, 310, 325, 325, 332, 332, 336, 336, 362, 362, 363, 363, 402, 402, 414, 414, 416, 416, 434, 434, 439, 439, 459, 459, 513, 513, 515, 515, 556, 556, 558, 558], "q = (1/2, 0, 0)": [59, 67, 74, 74, 81, 82, 83, 84, 87, 101, 103, 106, 108, 110, 119, 119, 122, 133, 136, 143, 145, 152, 158, 162, 162, 167, 169, 174, 178, 180, 194, 201, 201, 206, 210, 213, 217, 218, 221, 228, 241, 247, 248, 249, 258, 259, 264, 267, 269, 270, 279, 298, 308, 308, 310, 310, 327, 333, 336, 338, 346, 352, 367, 385, 388, 405, 413, 426, 429, 431, 435, 439, 446, 448, 451, 465, 478, 494, 520, 527, 551, 555, 561, 573], "q = (1/2, 0, 1/2)": [60, 60, 69, 69, 77, 77, 88, 88, 98, 98, 103, 103, 108, 108, 122, 122, 139, 139, 141, 141, 149, 149, 154, 154, 164, 164, 173, 173, 183, 183, 191, 191, 194, 194, 208, 208, 224, 224, 230, 230, 238, 238, 248, 248, 252, 252, 269, 269, 283, 283, 304, 304, 307, 307, 319, 319, 330, 330, 338, 338, 343, 343, 361, 361, 402, 402, 419, 419, 423, 423, 433, 433, 441, 441, 461, 461, 505, 505, 512, 512, 551, 551, 570, 570], "q = (1/2, 1/2, 0)": [66, 66, 70, 70, 81, 81, 86, 86, 96, 96, 104, 104, 107, 107, 120, 120, 135, 135, 142, 142, 148, 148, 153, 153, 157, 157, 173, 173, 182, 182, 196, 196, 198, 198, 209, 209, 217, 217, 220, 220, 242, 242, 251, 251, 256, 256, 274, 274, 280, 280, 292, 292, 302, 302, 308, 308, 324, 324, 337, 337, 352, 352, 382, 382, 400, 400, 417, 417, 423, 423, 438, 438, 443, 443, 460, 460, 489, 489, 535, 535, 546, 546, 562, 562]}, "dispersion_cm-1": {"(ζ, 0, 0)": {"ζ = 0": [0, 0, 0, 48, 59, 66, 67, 74, 81, 84, 88, 90, 94, 103, 117, 117, 126, 133, 140, 145, 152, 154, 155, 159, 166, 167, 182, 186, 187, 188, 195, 196, 207, 207, 219, 223, 223, 229, 233, 234, 238, 244, 246, 253, 257, 258, 267, 267, 271, 279, 280, 293, 302, 307, 310, 320, 322, 327, 340, 342, 349, 358, 375, 377, 379, 384, 410, 413, 428, 429, 434, 444, 445, 457, 459, 472, 476, 484, 497, 536, 545, 566, 580, 602], "ζ = 1/4*": [41, 51, 63, 70, 79, 81, 82, 82, 89, 89, 91, 92, 99, 106, 118, 119, 119, 126, 134, 140, 146, 148, 152, 153, 164, 171, 173, 183, 186, 190, 196, 199, 201, 205, 212, 214, 219, 230, 231, 234, 236, 247, 252, 252, 254, 260, 261, 265, 273, 283, 286, 293, 300, 303, 310, 312, 323, 329, 339, 339, 348, 359, 376, 378, 383, 398, 412, 414, 421, 431, 434, 441, 444, 446, 461, 467, 481, 487, 520, 546, 546, 550, 569, 585], "ζ = 1/2": [59, 67, 74, 74, 81, 82, 83, 84, 87, 101, 103, 106, 108, 110, 119, 119, 122, 133, 136, 143, 145, 152, 158, 162, 162, 167, 169, 174, 178, 180, 194, 201, 201, 206, 210, 213, 217, 218, 221, 228, 241, 247, 248, 249, 258, 259, 264, 267, 269, 270, 279, 298, 308, 308, 310, 310, 327, 333, 336, 338, 346, 352, 367, 385, 388, 405, 413, 426, 429, 431, 435, 439, 446, 448, 451, 465, 478, 494, 520, 527, 551, 555, 561, 573]}, "(0, ζ, 0)": {"ζ = 0": [0, 0, 0, 48, 60, 66, 67, 74, 81, 84, 88, 90, 94, 102, 117, 117, 128, 128, 140, 145, 152, 154, 155, 159, 166, 173, 182, 182, 187, 188, 195, 203, 205, 207, 218, 223, 227, 228, 233, 234, 238, 244, 247, 251, 257, 258, 267, 267, 271, 280, 282, 292, 303, 307, 314, 320, 322, 327, 340, 349, 358, 358, 368, 375, 384, 391, 410, 428, 428, 429, 444, 445, 446, 456, 459, 464, 472, 484, 489, 503, 545, 580, 590, 607], "ζ = 1/4*": [22, 30, 38, 53, 56, 64, 65, 71, 78, 78, 91, 92, 101, 102, 104, 119, 127, 133, 140, 146, 147, 153, 157, 160, 167, 168, 170, 182, 189, 193, 201, 202, 204, 209, 218, 225, 226, 230, 232, 234, 239, 243, 247, 253, 255, 260, 264, 267, 277, 279, 284, 292, 302, 308, 312, 314, 319, 331, 338, 342, 361, 363, 371, 374, 383, 387, 412, 423, 427, 428, 444, 444, 450, 456, 460, 465, 473, 481, 492, 501, 550, 573, 595, 606], "ζ = 1/2": [42, 42, 53, 53, 63, 63, 66, 66, 73, 73, 90, 90, 97, 97, 114, 114, 131, 131, 141, 141, 150, 150, 160, 160, 163, 163, 176, 176, 192, 192, 201, 201, 211, 211, 219, 219, 230, 230, 233, 233, 243, 243, 248, 248, 263, 263, 264, 264, 277, 277, 293, 293, 299, 299, 311, 311, 328, 328, 335, 335, 365, 365, 376, 376, 380, 380, 417, 417, 426, 426, 444, 444, 454, 454, 463, 463, 477, 477, 497, 497, 561, 561, 602, 602]}, "(0, 0, ζ)": {"ζ = 0": [0, 0, 0, 48, 59, 66, 69, 74, 81, 84, 88, 90, 94, 103, 117, 117, 126, 130, 140, 145, 152, 155, 157, 159, 166, 167, 182, 182, 188, 195, 196, 203, 207, 210, 218, 219, 223, 233, 234, 238, 243, 244, 246, 253, 254, 257, 258, 267, 267, 271, 280, 293, 294, 307, 310, 320, 322, 338, 340, 342, 349, 358, 373, 379, 384, 393, 410, 413, 428, 429, 443, 444, 445, 457, 459, 471, 472, 484, 497, 536, 545, 551, 580, 590], "ζ = 1/4*": [27, 31, 48, 49, 62, 65, 67, 67, 81, 85, 89, 93, 99, 100, 114, 115, 132, 132, 137, 137, 142, 150, 156, 159, 161, 164, 181, 182, 190, 191, 192, 193, 204, 216, 219, 225, 226, 231, 239, 240, 242, 242, 251, 253, 257, 261, 263, 269, 269, 274, 287, 294, 302, 305, 316, 318, 321, 333, 334, 338, 349, 351, 372, 374, 385, 388, 414, 415, 429, 430, 435, 442, 451, 455, 462, 471, 473, 477, 513, 538, 540, 550, 579, 584], "ζ = 1/2": [48, 48, 53, 53, 58, 58, 69, 69, 87, 87, 98, 98, 102, 102, 109, 109, 129, 129, 135, 135, 139, 139, 152, 152, 157, 157, 184, 184, 190, 190, 191, 191, 210, 210, 222, 222, 228, 228, 241, 241, 245, 245, 252, 252, 260, 260, 265, 265, 287, 287, 289, 289, 309, 309, 320, 320, 322, 322, 335, 335, 341, 341, 369, 369, 388, 388, 418, 418, 428, 428, 436, 436, 454, 454, 467, 467, 475, 475, 529, 529, 543, 543, 578, 578]}}, "density_of_states": {"bin_width_cm-1": 40, "percent_of_modes": [0, 8, 11, 10, 9, 10, 10, 8, 7, 4, 7, 6, 3, 3, 3, 0]}, "mean_frequency_cm-1": 265, "mean_frequency_by_element_cm-1": {"Mg": 327, "Sb": 160, "F": 274}, "debye_temperature_of_the_mean_frequency_K": 509, "widest_gap_cm-1": 0, "zero_point_energy_meV_per_atom": 49.4, "vibrational_free_energy_meV_per_atom": {"50 K": 49, "100 K": 47, "200 K": 34, "298 K": 12, "600 K": -94, "1000 K": -292}, "vibrational_entropy_J_per_K_mol_atoms": {"50 K": 2.1, "100 K": 7.2, "200 K": 17.2, "298 K": 25.1, "600 K": 41.1, "1000 K": 53.5}, "isochoric_heat_capacity_J_per_K_mol_atoms": {"50 K": 4.4, "100 K": 10.6, "200 K": 18.2, "298 K": 21.3, "600 K": 23.9, "1000 K": 24.6}, "isochoric_specific_heat_at_298_K_J_per_g_K": 0.618, "mean_on_site_force_constant_N_per_m": {"Mg": 172, "Sb": 293, "F": 106}, "rms_displacement_along_one_axis_at_298_K_Å": {"Mg": 0.091, "Sb": 0.088, "F": 0.128}, "rms_displacement_along_one_axis_at_0_K_Å": {"Mg": 0.052, "Sb": 0.036, "F": 0.068}, "rms_displacement_by_axis_at_298_K_Å": {"Mg": {"a": 0.087, "b": 0.09, "c": 0.092}, "Sb": {"a": 0.091, "b": 0.089, "c": 0.083}, "F": {"a": 0.13, "b": 0.131, "c": 0.123}}}, "structure": {"cell": {"a": 5.575, "b": 9.967, "c": 8.055, "beta": 121}, "sites": [["Mg", "4e", 0.0299, 0.0255, 0.3115], ["Sb", "4e", 0.4465, 0.723, 0.6707], ["F", "4e", 0.1354, 0.6031, 0.0347], ["F", "4e", 0.1929, 0.6748, 0.391], ["F", "4e", 0.2099, 0.5657, 0.6888], ["F", "4e", 0.3116, 0.0803, 0.8456], ["F", "4e", 0.3418, 0.1532, 0.4399]], "relaxed_in": "r²SCAN", "starting_structure": "a calculated one from the Materials Project"}, "ground_state": {"method": "r²SCAN", "program": "dft", "energy_above_hull_meV_per_atom": 39, "magnetic_order": "none"}, "notes_on_the_results": {"notes": ["The zone's boundary is listed only where a wave doubles the cell. The softest mode there has 47% of its kinetic energy on F and 44% on Sb. F moves furthest.", "The spectrum has no gap wider than 6 cm⁻¹.", "The remaining notes are on the crystal's structure and ground state.", "Learned potentials relaxed some other structures of this formula and put them higher, and DFT didn't calculate them, so one may still be lower."]}, "run_times": {"this_property": ["r²SCAN single point (28 atoms, 32 k-points): 46 s on 4 vCPUs (Intel Xeon).", "r²SCAN single point, 191 runs: from 5 s (28 atoms, 32 k-points) to 38 s (56 atoms, 16 k-points) on 16 vCPUs, summing to 58 min.", "r²SCAN DFPT permittivity and Born charges with their ground state (28 atoms, 24 k-points, further k-points of its own for the field's response): 4 s on one H100 GPU.", "phonopy, phonon spectrum and thermal properties from given force constants (28 atoms): 7 s on 4 vCPUs (AMD EPYC).", "phonopy, phonon density of states from given force constants (28 atoms): 4 s on 4 vCPUs (AMD EPYC).", "phonopy, phonon dispersion from given force constants (28 atoms): 2 s on 4 vCPUs (AMD EPYC).", "Together these used 16 vCPU-hours and 4 s of an H100."]}}